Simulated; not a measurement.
{"formula": "YMg3Pd2", "space_group": "P6/mmm", "property": "Bader charges", "method": {"name": "r²SCAN, with Bader's analysis of the density", "program": "our DFT code", "known_error": "In our tests on over 100 crystals, our DFT code's and VASP's mean charges of an element differed by 0.01 e in the median, and by about 0.3 e at most, in perchlorates, where our DFT code's match a calculation with all the electrons."}, "notes": ["A Bader charge is not an oxidation state: in a salt it's usually smaller, and in an alloy it also counts how the atoms share the space.", "Our own script averages the atoms' charges, and gives any maximum of the density on a bond between two like atoms of a non-metal or metalloid to those atoms.", "Electrons between the atoms, as in an electride, count as an atom's unless the density has a maximum there."], "structure": {"cell": {"a": 5.666, "c": 4.309}, "sites": [["Y", "1a", 0, 0, 0], ["Mg", "3g", 0.5, 0, 0.5], ["Pd", "2c", "1/3", "2/3", 0]], "relaxed_in": "r²SCAN", "starting_structure": "a calculated one from the Alexandria database"}, "values": {"mean_charges_e": {"Y": 1.53, "Mg": 1.32, "Pd": -2.75}, "mean_basin_volumes_Å3": {"Y": 20.2, "Mg": 8.2, "Pd": 37.4}}, "ground_state": {"method": "r²SCAN", "program": "our DFT code", "energy_above_hull_meV_per_atom": 71, "magnetic_order": "none"}, "run_times": {"this_property": ["Our DFT code, r²SCAN single point with Bader charges (6 atoms, 972 k-points): 19 s on 4 vCPUs (Intel Xeon)."]}}